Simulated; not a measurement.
{"formula": "Ca2YWO6", "space_group": "P2_1/c", "property": "relaxed structure and formation energy", "method": {"name": "r²SCAN+U (U = 3 eV on W)", "program": "dft", "known_error": "On oxides and halides with a U in our tests, it missed measured formation enthalpies by 0.03 eV per atom and volumes by 1% on average. Its competing phases and elements may have used any of our builds. Put on one zero, their energies agreed within 0.13 meV per atom in nine of ten, but about one magnetic run in fifty ended in another state."}, "notes": ["A learned potential took the relaxation's first steps, and DFT finished it. No distortion of lower symmetry was looked for, except any that an order of spins or orbitals brings, so the crystal may be unstable against one.", "The values with spin–orbit coupling rest on a further run, with no atom moved and the spins started along c. All the others leave it out.", "The hull is built from a list of measured and predicted phases of these elements, in the same method. Most of those were relaxed by a learned potential and then loosely by DFT, which in a few left the potential's cell as it was.", "The energies of the metals with a U, and of O₂, F₂ and Cl₂, each have a shift that is fitted to measured formation enthalpies.", "A label such as O1 counts that element's sites, in the structure's order.", "The formation energy is relative to fcc Ca, hcp Y (ferromagnetic in r²SCAN, unlike the real metal; the moments lower that metal by about 40 meV per Y atom), W's fitted energy and O₂'s fitted energy.", "Our list of phases has no other structure of this formula, so none was compared.", "The formation energy isn't corrected for spin–orbit coupling.", "The gap in r²SCAN+U may be too narrow, but a U on Mo or W can also open a gap in a crystal that is really a metal.", "The magnetic orders were compared without spin–orbit coupling, which is strong on W, and can change which is lowest.", "r²SCAN+U can choose the wrong magnetic order, or give one to a crystal that really has none.", "A U can give moments to a compound with one d electron that really has none, as it does the metal SrVO₃, and VO₂, whose ions really pair."], "caution": "Some of these results are doubtful; see the notes after them.", "values": {"formation_energy_eV_per_atom": -3.146, "energy_above_hull_meV_per_atom": 61, "band_gap_eV": 1.18, "gap_is_direct": false, "least_direct_gap_eV": 1.42, "density_g_per_cm3": 5.74, "volume_Å3_per_atom": 12.99, "magnetic_order": "ferromagnetic", "kind_of_order_is_decided_in_this_method": false, "net_moment_μB_per_formula_unit": 1.0, "band_gap_with_spin_orbit_eV": 1.18, "dimensions_of_bonding": 3, "is_polar": false, "nearest_neighbours_Å": {"W–O": 1.92, "Y–O": 2.22, "Ca–O": 2.31}, "neighbours": {"Ca": "8 O at 2.31 to 2.86 Å [1 more O at 3.40 Å]", "Y": "6 O (2 at 2.22, 2 at 2.24 and 2 at 2.27 Å) [YO₆ octahedron, angles 86 to 94°]", "W": "6 O (2 at 1.92 and 4 at 2.02 Å) [WO₆ octahedron]", "O1": "1 W at 1.92 Å, 1 Y at 2.27 Å and 3 Ca (1 at 2.37, 1 at 2.72 and 1 at 2.83 Å)", "O2": "1 W at 2.02 Å, 1 Y at 2.22 Å and 3 Ca (1 at 2.35, 1 at 2.65 and 1 at 2.86 Å)", "O3": "1 W at 2.02 Å, 1 Y at 2.24 Å and 2 Ca at 2.31 and 2.39 Å"}, "shortest_distances_of_other_pairs_Å": {"Ca–W": 3.26, "Ca–Y": 3.27, "Ca–Ca": 3.93}, "lowest_mixture_of_other_formulas": [{"formula": "Ca3WO6", "space_group": "R-3", "share_of_atoms": 0.667, "formation_energy_eV_per_atom": -3.064, "structure_is_from": "the Materials Project"}, {"formula": "Y6WO12", "space_group": "R-3", "share_of_atoms": 0.317, "formation_energy_eV_per_atom": -3.675, "structure_is_from": "the Materials Project"}, {"formula": "W", "share_of_atoms": 0.017}], "energy_above_that_mixture_meV_per_atom": 61}, "structure": {"cell": {"a": 5.567, "b": 5.792, "c": 9.861, "beta": 125.2}, "sites": [["Ca", "4e", 0.2396, 0.056, 0.7505], ["Y", "2a", 0, 0, 0], ["W", "2d", 0.5, 0, 0.5], ["O", "4e", 0.1644, 0.1759, 0.4495], ["O", "4e", 0.2572, 0.7092, 0.4363], ["O", "4e", 0.3773, 0.0488, 0.2654]], "relaxed_in": "r²SCAN+U (U = 3 eV on W)", "before_relaxation": {"source": "a calculated one from the Alexandria database", "space_group": "P2_1/c", "cell": {"a": 5.654, "b": 5.835, "c": 9.924, "beta": 124.49}, "sites": [["Ca", "4e", 0.2353, 0.0509, 0.7453], ["Y", "2a", 0, 0, 0], ["W", "2d", 0.5, 0, 0.5], ["O", "4e", 0.1483, 0.1838, 0.4437], ["O", "4e", 0.2683, 0.7174, 0.4392], ["O", "4e", 0.3737, 0.0505, 0.263]]}}, "notes_on_the_results": {"notes": ["Another state ties with parallel spins, which are shown by convention.", "Through its 8 O, Ca shares faces with 1 Y and 1 W, edges with 4 Ca, 2 Y and 2 W, and corners with 6 Ca, 1 Y and 1 W. Through its 6 O, Y shares faces with 2 Ca, edges with 4 Ca, and corners with 2 Ca and 6 W. Through its 6 O, W shares faces with 2 Ca, edges with 4 Ca, and corners with 2 Ca and 6 Y.", "The Ca₃WO₆ in the mixture lies 8 meV per atom below a measured form, which is in space group P2_1/c (COD 1563081).", "The lowest calculated mixture of competing phases rests on the fitted energy of W, with which that metal's compounds are usually off by 0.1 eV for each of its atoms, and seldom by over 0.3. Alloys and other metal-rich compounds of W are left out in r²SCAN+U, and one of them might lower the mixture.", "The magnetic order is undecided, since the lowest states are too close to rank with confidence.", "The gap depends on the order: in r²SCAN+U and on the same k-points, another state, with opposed spins and no net moment, has a gap that is 0.35 eV wider.", "Occupations of the d shells' natural orbitals, out of 1 for each spin, with U = 3 eV on W: W, majority 0.97, 0.39, 0.36, 0.30, 0.28 and minority 0.36, 0.35, 0.27, 0.25, 0.21.", "The electrons with a U may settle in several states, and this is the lowest that a search found in this cell.", "The band gap is indirect, from the zone-boundary point k = (0.5, 0, −1) to Γ. Both edges of the gap belong to the majority spin. The least direct gap within one spin lies at a point near k = (0.03, 0, 0.38). Here k is in the reciprocal axes of the conventional cell."]}, "run_times": {"relaxation_and_ground_state": ["The learned potential PET-MAD, first guess at the structure, which DFT may not use (20 atoms): 11 s on 4 vCPUs (Intel Xeon).", "r²SCAN+U single point, 8 runs (20 atoms): from 8 s (36 k-points, light settings) to 40 s (36 k-points, spin-polarised) on 4 vCPUs (AMD EPYC), summing to 3.0 min.", "r²SCAN+U single point, 11 runs (spin-polarised): from 11 s (20 atoms, 36 k-points, light settings) to 48 s (40 atoms, 80 k-points) on 16 vCPUs (AMD EPYC), summing to 4.9 min.", "r²SCAN+U search for the lowest filling of the orbitals, 2 runs (20 atoms, 12 k-points, spin-polarised, light settings): 23 s to 3.4 min each on 4 vCPUs (AMD EPYC).", "r²SCAN+U relaxation (20 atoms, 36 k-points, spin-polarised, 16 steps): 37 s on 16 vCPUs (AMD EPYC).", "r²SCAN+U single point with band energies, 4 runs (20 atoms, spin-polarised): from 12 s (24 k-points, bands at 18 k-points) to 36 s (160 k-points, bands at 97 k-points) on 16 vCPUs (AMD EPYC), summing to 99 s.", "r²SCAN+U+SOC single point with band energies (20 atoms, 24 k-points, bands at 18 k-points): 93 s on 16 vCPUs (AMD EPYC).", "Together these used 2.8 vCPU-hours."]}}